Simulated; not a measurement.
{"formula": "Ca4BiSbS", "space_group": "Cmcm", "property": "Bader charges", "method": {"name": "r²SCAN+rVV10, with Bader's analysis of the density", "program": "our DFT code", "known_error": "In our tests on over 100 crystals, our DFT code's and VASP's mean charges of an element differed by 0.01 e in the median, and by about 0.3 e at most, in perchlorates, where our DFT code's match a calculation with all the electrons."}, "notes": ["Sites are numbered by element in the order of the structure's list, and are given only where an element's atoms differ by 0.05 e or more.", "A Bader charge is not an oxidation state: in a salt it's usually smaller, and in an alloy it also counts how the atoms share the space.", "Our own script averages the atoms' charges, and gives any maximum of the density on a bond between two like atoms of a non-metal or metalloid to those atoms.", "The values leave out spin–orbit coupling.", "The remaining notes are on the crystal's structure and ground state.", "Without spin–orbit coupling, the gap in r²SCAN+rVV10 of a compound of Pb, Bi or Po can be far wider than the real one, as it is in PbTe and Bi₂Te₃.", "With spin–orbit coupling a gap in r²SCAN+rVV10 is usually too narrow, so it needn't be nearer the real one than the gap without."], "values": {"mean_charges_e": {"Ca": 1.43, "Bi": -2.04, "Sb": -2.09, "S": -1.58}, "charges_of_unlike_sites_e": {"Ca1": 1.46, "Ca2": 1.45, "Ca3": 1.4}, "mean_basin_volumes_Å3": {"Ca": 15.8, "Bi": 63.3, "Sb": 62.1, "S": 28.6}}, "structure": {"cell": {"a": 7.269, "b": 16.442, "c": 7.266}, "sites": [["Ca", "4c", 0, 0.0736, 0.25], ["Ca", "4c", 0, 0.4229, 0.25], ["Ca", "8d", 0.25, 0.25, 0], ["Bi", "4c", 0, 0.6135, 0.25], ["Sb", "4c", 0, 0.8842, 0.25], ["S", "4c", 0, 0.2486, 0.25]], "relaxed_in": "r²SCAN+rVV10", "starting_structure": "a calculated one from the Alexandria database"}, "ground_state": {"method": "r²SCAN+rVV10", "program": "our DFT code", "energy_above_hull_meV_per_atom": 81, "magnetic_order": "none"}, "run_times": {"this_property": ["Our DFT code, r²SCAN+rVV10 single point with Bader charges (14 atoms, 90 k-points): 40 s on 4 vCPUs (AMD EPYC)."]}}